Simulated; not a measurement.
{"formula": "Ba2Sr3As4", "space_group": "P2_1/c", "property": "point defect", "of": {"defect": "S on As's site", "site": ["As", "4e", 0.3954, 0.5349, 0.6785]}, "method": {"name": "DD-RSH-CAM supercell at one k-point, with the atoms held where r²SCAN+rVV10 left them after a search in PBEsol, and corrected for its size", "program": "VASP 6.6.1, with our DFT code for the band gap and the permittivities, and pydefect 0.10.1 for the correction", "known_error": "Seventeen donors' levels were 0.19 eV from measured ones on average, but the six deeper than 0.1 eV were 0.4 off and the worst 1.7."}, "notes": ["Only the nearest neighbours are listed, so longer bonds may be left out."], "caution": "Some of these results are doubtful; see the notes after them.", "structure": {"cell": {"a": 8.911, "b": 8.352, "c": 8.284, "beta": 114.13}, "sites": [["Ba", "4e", 0.3058, 0.1785, 0.4529], ["Sr", "2a", 0, 0, 0], ["Sr", "4e", 0.2854, 0.6516, 0.288], ["As", "4e", 0.003, 0.1085, 0.6097], ["As", "4e", 0.3954, 0.5349, 0.6785]], "relaxed_in": "r²SCAN+rVV10", "starting_structure": "a guess, made by putting other elements into another crystal's structure, and relaxing or resizing it with learned potentials"}, "values": {"host_band_gap_eV": 1.4, "stable_charges": null, "transition_levels": [{"charges": "+1/-1", "above_valence_band_eV": null, "below_conduction_band_eV": null}]}, "ground_state": {"method": "r²SCAN+rVV10", "program": "our DFT code", "energy_above_hull_meV_per_atom": 0, "magnetic_order": "none"}, "notes_on_the_results": {"notes": ["Charges from +1 to −1 were calculated, in a supercell of 54 atoms whose images lie 11.8 Å apart. There, at one k-point, VASP relaxed ten defect structures with PBEsol, and then, with r²SCAN+rVV10, the best at each charge that the defect held. A relaxation stops, often at its first step in the second functional, once it is predicted to gain under 4 meV more in the first or 8 meV in the second, and that gain is counted. One that runs out of steps may have up to 50 meV left. The size correction (after Kumagai and Oba) uses a static permittivity of 18 to 21 by axis. Of two sites it is on the one that is lowest at a charge of +1, by 1.34 eV in PBEsol. Its other charges were started only there, and on another site its levels may differ.", "VASP then ran DD-RSH-CAM on two of the defect's structures and on the perfect cell, with the atoms held. Those are the states that were stable in r²SCAN or might become so, and the hybrid hasn't tested any other charge. The valence-band top is the perfect cell's highest level, moved by r²SCAN's step from its k-point to the true top, and the gap of 1.4 eV is DD-RSH-CAM's by our DFT code. DD-RSH-CAM's share of exact exchange falls from 100% at short range to 12% at long range, which is the inverse of the crystal's electronic permittivity, and is half way between at 0.4 Å.", "The study in r²SCAN has these doubts. At a charge of −1, but for the move of the conduction-band bottom to HSE06's, electrons are bound hardly more deeply than in the perfect crystal, if at all, and may lie on the host. So that charge isn't counted. Whether a charge more negative than +1 is stable isn't known, since that turns on an energy that this method can't give. The hybrid ran only on its structures, so a level beside a charge of −1 isn't settled here either.", "As the Fermi level rises through the gap, the defect's charge seems to go from +1 to −1. (+1/−1) isn't settled: at a charge of 0, its electron might trap itself in so polar a crystal, and no distortion that would trap it was calculated. Whatever that state's energy, the charges +1 and −1 cross 0.91 eV above the valence-band top and 0.49 eV below the conduction-band bottom, so the donor level is at least that deep. The charge of −1 may not be stable at all, since the state at a charge of 0 may lie lower.", "Counting from the valence-band top, the study from r²SCAN+rVV10's energies, in HSE06's gap of 1.3 eV, has (+1/−1) unsettled at 0.77 eV. Not all of that study's levels are settled.", "At a charge of +1, it has 4 Sr at 3.02 to 3.19 Å and 3 Ba at 3.20 to 3.47 Å, where As had 4 Sr at 3.06 to 3.23 Å and 3 Ba at 3.23 to 3.43 Å. At a charge of −1, it has 4 Sr at 3.02 to 3.19 Å and 3 Ba at 3.21 to 3.48 Å, where As had 4 Sr at 3.06 to 3.23 Å and 3 Ba at 3.23 to 3.43 Å.", "The remaining notes are on the crystal's structure and ground state.", "At its size, the gap in r²SCAN+rVV10 is typically 20 to 40% too narrow, by our tests, and can be under half the real one."]}, "run_times": {"this_property": ["Our DFT code, r²SCAN DFPT permittivity and Born charges with their ground state (18 atoms, 40 k-points, 192-point k-mesh for the field's response in a reduced basis): 13 min on 16 vCPUs (Intel Xeon).", "Our DFT code, RPA@r²SCAN dielectric matrix at one q-point with its ground state (18 atoms, 1 k-point, 2,347 empty bands, 100 eV screening cutoff): 43 s on 16 vCPUs (AMD EPYC).", "Our DFT code, DD-RSH-CAM single point (18 atoms, 36 k-points): 5.9 min on 32 vCPUs (AMD EPYC).", "Our DFT code, DD-RSH-CAM's screened stand-in single point with band energies (18 atoms, 36 k-points, bands at 8 k-points): 9.1 min on 32 vCPUs (AMD EPYC).", "Our DFT code, r²SCAN single point (18 atoms, 16 k-points): 13 s on 4 vCPUs (Intel Xeon).", "Our DFT code, r²SCAN single point (18 atoms, 72 k-points): 20 s on 16 vCPUs (Intel Xeon).", "Our DFT code, r²SCAN single point with band energies, 4 runs (18 atoms, 16 k-points): from 10 s (bands at 20 k-points) to 20 s (bands at 55 k-points) on 16 vCPUs (Intel Xeon), summing to 61 s.", "Our DFT code, r²SCAN single point with band energies, 3 runs (18 atoms): from 24 s (16 k-points, bands at 5 k-points) to 43 s (36 k-points, bands at 4 k-points) on 4 vCPUs (Intel Xeon), summing to 92 s.", "Our DFT code, HSE06 single point with band energies (18 atoms, 36 k-points, bands at 7 k-points): 10 min on 32 vCPUs (Intel Xeon).", "Our DFT code, r²SCAN DFPT Γ-point phonons, permittivity and Born charges with their ground state (18 atoms, 40 k-points, 192-point k-mesh for the field's response in a reduced basis): 27 min on 16 vCPUs (Intel Xeon).", "pydefect, finite-size charge corrections, 11 runs: 2 to 3 s each on 4 vCPUs (AMD EPYC), summing to 23 s.", "Its runs, timed or not, include those on the perfect crystal, and the semilocal search for the defect's structures."]}}